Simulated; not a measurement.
{"formula": "SrMgSi", "space_group": "Pnma", "property": "point defect", "of": {"defect": "Sr on Mg's site"}, "method": {"name": "r²SCAN supercell at one k-point, searched from several starting structures in PBEsol, corrected for its size, and set against HSE06's band edges", "program": "VASP 6.6.1, with our DFT code for the band edges and the permittivity, and pydefect 0.10.1 for the correction"}, "notes": ["Charges from +2 to −2 were calculated, in a supercell of 48 atoms whose images lie 11.5 Å apart. There, at one mean-value k-point, away from Γ, VASP relaxed 15 defect structures with PBEsol, and then, with r²SCAN, the best at each charge that the defect held. A relaxation stops, often at its first step in the second functional, once it is predicted to gain under 4 meV more in the first or 8 meV in the second, and that gain is counted. One that runs out of steps may have up to 50 meV left. The size correction (after Kumagai and Oba) uses a static permittivity of 24 to 30 by axis, from our DFT code's perturbation theory with r²SCAN. That functional gives this crystal a direct gap of only 0.27 eV, so the permittivity is a rough one, from a coarse k-mesh that avoids the points of high symmetry.", "Aligned by the mean electrostatic potential, HSE06's valence-band top lies 0.16 eV below r²SCAN's, and its conduction-band bottom 0.04 eV below r²SCAN's, whose gap is 0.23 eV with the supercell's settings. Unless it is said below, a deep level stays put while those edges move, so its depth changes by that edge's shift.", "An electron that might trap itself beside it wasn't sought. Only the nearest neighbours are listed, so longer bonds may be left out.", "The remaining notes are on the crystal's structure and ground state.", "A real form can lie above another if it is made at high pressure or temperature. DFT can also misrank two forms, as r²SCAN puts rutile above anatase, and hcp Co above bcc."], "caution": "The crystal's structure or ground state is in some doubt; see the notes after the results.", "values": {"host_band_gap_eV": 0.35, "stable_charges": [0], "transition_levels": [], "formation_energy_with_fermi_level_at_valence_band_top_eV": {"0": 0.62}, "formation_energy_with_fermi_level_in_mid_gap_eV": 0.62, "growth_for_these_energies": {"favours_the_defect": "most", "chemical_potentials_from_elements_at_0_K_eV": {"Sr": -0.11, "Mg": -0.11}, "in_equilibrium_with": ["solid Sr₂Si from the Materials Project"]}, "opposite_growth": {"chemical_potentials_from_elements_at_0_K_eV": {"Sr": -0.74, "Mg": 0.0}, "in_equilibrium_with": ["solid Sr₅Mg₁₉Si₁₂ from OQMD"], "adds_to_formation_energy_eV": 0.75}}, "structure": {"cell": {"a": 7.82, "b": 4.597, "c": 8.476}, "sites": [["Sr", "4c", 0.0139, 0.25, 0.1843], ["Mg", "4c", 0.1427, 0.25, 0.5646], ["Si", "4c", 0.2824, 0.25, 0.8923]], "relaxed_in": "r²SCAN", "starting_structure": "a calculated one from the Materials Project"}, "ground_state": {"method": "r²SCAN", "program": "our DFT code", "energy_above_hull_meV_per_atom": 12, "magnetic_order": "none"}, "notes_on_the_results": {"notes": ["The defect is neutral at every Fermi level, with no level in the gap.", "At a charge of 0, it has 4 Si at 3.00 to 3.07 Å, 6 Sr at 3.42 to 3.65 Å and 2 Mg at 3.55 Å, where Mg had 4 Si at 2.79 to 2.98 Å, 6 Sr at 3.36 to 3.68 Å and 2 Mg at 3.39 Å.", "The remaining notes are on the crystal's structure and ground state.", "The crystal lies 12 meV per atom above another structure of this formula, one built by analogy with a form of BaMgSi, in space group P4/nmm.", "In r²SCAN, a gap as narrow as this crystal's is often half the real one, or less."], "on_the_method": {"known_error": "This sort of defect wasn't checked systematically, but donors' levels deeper than 0.1 eV were 0.4 eV from measured ones on average, and anion vacancies' 0.6 eV; formation energies were 0.5 eV off for Schottky and Frenkel pairs, nearly all in halides, and a like calculation of neutral oxygen vacancies was 0.8 eV off."}}, "run_times": {"this_property": ["Our DFT code, r²SCAN single point (12 atoms, 45 k-points): 5 s on 4 vCPUs (AMD EPYC).", "Our DFT code, HSE06 single point with band energies, 2 runs (12 atoms, 54 k-points, bands at 4 k-points): 80 to 91 s each on 16 vCPUs (Intel Xeon).", "Our DFT code, r²SCAN single point with band energies (12 atoms, 72 k-points, bands at 4 k-points): 7 s on 4 vCPUs (AMD EPYC).", "Our DFT code, r²SCAN DFPT permittivity and Born charges with their ground state (12 atoms, 45 k-points): 98 s on 16 vCPUs (Intel Xeon).", "Our DFT code, r²SCAN DFPT Γ-point phonons with their ground state (12 atoms, 45 k-points): 7.0 min on 16 vCPUs (Intel Xeon).", "pydefect, finite-size charge corrections, 12 runs: 2 to 3 s each on 4 vCPUs, summing to 30 s.", "Its runs, timed or not, include those on the perfect crystal, and any on an element, but not those behind its hull of competing phases."]}}